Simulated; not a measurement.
{"formula": "CaCuP2O7", "space_group": "P-1", "property": "altermagnetism and spin splitting", "method": {"name": "r²SCAN+U (U = 3 eV on Cu)", "program": "dft", "known_error": "Its classing of a given order agreed with a second analysis for all 137 antiferromagnets in our tests, so it is as sure as the calculated order and structure."}, "notes": ["These values belong to the calculated collinear order, which may well not be the real one, and another order would have others.", "The remaining notes are on the crystal's structure and ground state.", "In our tests on ten oxides and oxychlorides of divalent Cu, the gap in r²SCAN with a U missed measured ones by 0.4 eV on average, and was from 1.0 too narrow to 0.4 too wide.", "r²SCAN+U can choose the wrong magnetic order, or give one to a crystal that really has none."], "values": {"is_altermagnet": false, "largest_spin_moment_within_a_sphere_μB": 0.76}, "structure": {"cell": {"a": 6.174, "b": 6.383, "c": 7.004, "alpha": 82.26, "beta": 89.17, "gamma": 68.22}, "sites": [["Ca", "2i", 0.2171, 0.2658, 0.3758], ["Cu", "2i", 0.2302, 0.8876, 0.8354], ["P", "2i", 0.2567, 0.7777, 0.3718], ["P", "2i", 0.3376, 0.3496, 0.8805], ["O", "2i", 0.1002, -0.0119, 0.2365], ["O", "2i", 0.1381, 0.6234, 0.4603], ["O", "2i", 0.1655, 0.594, 0.8732], ["O", "2i", 0.2481, 0.1974, 0.7844], ["O", "2i", 0.3747, 0.8612, 0.5173], ["O", "2i", 0.4489, 0.6239, 0.2428], ["O", "2i", 0.4405, 0.2452, 0.0849]], "relaxed_in": "r²SCAN+U (U = 3 eV on Cu)", "starting_structure": "a calculated one from the Materials Project"}, "ground_state": {"method": "r²SCAN+U", "program": "dft", "energy_above_hull_meV_per_atom": 13, "magnetic_order": "antiferromagnetic"}, "notes_on_the_results": {"notes": ["In the calculated order, spins are parallel out to 4.81 Å, and opposed in all of the Cu–Cu pairs at 5.08 Å and in none at 5.27 Å. The real crystal's pattern can be another.", "It isn't an altermagnet, since a translation takes one spin's atoms to the other's, which makes the two spins' bands the same at every k-point. None of the orders that were searched is one.", "The remaining notes are on the crystal's structure and ground state.", "The crystal lies 13 meV per atom above another structure of this formula, a measured one (COD 1001428) in space group P2_1/c."]}}